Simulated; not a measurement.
{"formula": "SrCaNF", "space_group": "R3m", "property": "point defect", "of": {"defect": "O on F's site"}, "method": {"name": "HSE06 supercell at one k-point, with the atoms held where r²SCAN left them after a search in PBEsol, and corrected for its size", "program": "VASP 6.6.1, with our DFT code for the band gap and the permittivities, and pydefect 0.10.1 for the correction", "known_error": "Only two deep acceptors' levels were checked, which were 0.06 and 0.13 eV deeper than measured; it binds localised holes less deeply than our study in r²SCAN, by up to 2 eV in the widest gaps."}, "notes": ["Charges from +1 to −1 were calculated, in a supercell of 48 atoms whose images lie 9.6 Å apart. There, at one mean-value k-point, away from Γ, VASP relaxed eight defect structures with PBEsol, and then, with r²SCAN, the best at each charge that the defect held. A relaxation stops, often at its first step in the second functional, once it is predicted to gain under 4 meV more in the first or 8 meV in the second, and that gain is counted. One that runs out of steps may have up to 50 meV left. The size correction (after Kumagai and Oba) uses a static permittivity of 12 to 22 by axis.", "Only the nearest neighbours are listed, so longer bonds may be left out.", "The remaining notes are on the crystal's structure and ground state.", "The gap in r²SCAN is typically 20 to 30% too narrow, by our tests."], "caution": "Some of these results are doubtful; see the notes after them.", "values": {"host_band_gap_eV": 2.85, "stable_charges": [0, -1], "further_charges_may_be_stable": true, "transition_levels": [{"charges": "0/-1", "above_valence_band_eV": 0.53, "below_conduction_band_eV": 2.33}]}, "structure": {"cell": {"a": 3.644, "c": 17.791}, "sites": [["Sr", "3a", 0, 0, 0], ["Ca", "3a", 0, 0, 0.4805], ["N", "3a", 0, 0, 0.7462], ["F", "3a", 0, 0, 0.2378]], "relaxed_in": "r²SCAN", "starting_structure": "a calculated one from the Open Quantum Materials Database"}, "ground_state": {"method": "r²SCAN", "program": "our DFT code", "energy_above_hull_meV_per_atom": 21, "magnetic_order": "none"}, "notes_on_the_results": {"notes": ["VASP then ran HSE06 on two of the defect's structures and on the perfect cell, with the atoms held. Those are the states that were stable in r²SCAN or might become so, and the hybrid hasn't tested any other charge. The valence-band top is the perfect cell's highest level, moved by r²SCAN's step from its k-point to the true top, and the gap of 2.9 eV is HSE06's by our DFT code.", "As the Fermi level rises through the gap, the defect's charge goes from 0 to −1. (0/−1) lies 0.53 eV above the valence-band top and 2.33 eV below the conduction-band bottom. No positive state was found to be stable in the gap (but no starting structure put a second hole into the first one's distortion).", "Counting from the valence-band top, the study from r²SCAN's energies, in the same gap, has (0/−1) at 0.66 eV. That study's energy at a charge of 0 isn't plain r²SCAN's, whose self-interaction tends to spread a carrier. The trapped hole's energy is taken from its orbital, as calculated in the same structure without that carrier.", "At a charge of −1, it has 3 Ca at 2.51 Å and 3 Sr at 2.64 Å, where F had 3 Ca at 2.65 Å and 3 Sr at 2.70 Å. At a charge of 0, with one unpaired electron and 63% of the atoms' spin on one N, it has 3 Ca at 2.47 to 2.52 Å and 3 Sr at 2.64 Å, where F had 3 Ca at 2.65 Å and 3 Sr at 2.70 Å.", "With self-interaction taken out, the study in r²SCAN traps a hole 0.66 eV from the valence-band top, at a charge of 0. Methods can differ by half an eV or more on such a carrier, even on one structure.", "HSE06 often makes so wide a gap too narrow, by a few tenths of an eV or, in the widest, by over 2 eV, so levels may lie further from one edge or both than is given, and one just inside the true gap may be missed."]}, "run_times": {"this_property": ["Our DFT code, r²SCAN single point (4 atoms, 196 k-points): 6 s on 4 vCPUs (Intel Xeon).", "Our DFT code, HSE06 single point with band energies (4 atoms, 196 k-points, bands at 2 k-points): 16 s on 16 vCPUs (AMD EPYC).", "Our DFT code, r²SCAN single point with band energies (4 atoms, 256 k-points, bands at 4 k-points): 6 s on 4 vCPUs (Intel Xeon).", "Our DFT code, r²SCAN DFPT Γ-point phonons, permittivity and Born charges with their ground state (4 atoms, 242 k-points, further k-points of its own for the field's response): 27 s on 4 vCPUs (Intel Xeon).", "pydefect, finite-size charge corrections, 12 runs: 1 to 2 s each on 4 vCPUs, summing to 16 s.", "Its runs, timed or not, include those on the perfect crystal, and the semilocal search for the defect's structures."]}}